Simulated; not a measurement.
{"formula": "BaNiSi", "space_group": "P2_13", "property": "band gap", "method": {"name": "HSE06, without phonons or spin–orbit coupling", "program": "dft", "known_error": "In our tests HSE06 closed several narrow gaps, of up to 0.3 eV, and an optical one of 0.75 eV. A zero can also be false where the real crystal has a lower symmetry."}, "structure": {"cell": {"a": 6.468}, "sites": [["Ba", "4a", 0.1046, 0.1046, 0.1046], ["Ni", "4a", 0.8488, 0.8488, 0.8488], ["Si", "4a", 0.3991, 0.3991, 0.3991]], "relaxed_in": "r²SCAN", "starting_structure": "a calculated one from the Alexandria database"}, "values": {"band_gap_eV": 0.0}, "ground_state": {"method": "r²SCAN", "program": "dft", "energy_above_hull_meV_per_atom": 25, "band_gap_eV": 0.0, "magnetic_order": "none"}, "notes_on_the_results": {"notes": ["The valence and conduction bands overlap, by at least 0.68 eV.", "The remaining notes are on the crystal's structure and ground state.", "The crystal lies 25 meV per atom above another structure of this formula, one from our own calculations in space group C2/m."]}, "run_times": {"this_property": ["HSE06 single point with band energies (12 atoms, 54 k-points, bands at 4 k-points): 37 s on 16 vCPUs (Intel Xeon)."]}}